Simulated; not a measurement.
{"formula": "LiGaCl3", "space_group": "Pnma", "property": "electronic permittivity and Born charges", "method": {"name": "HSE06 perturbation theory, with the ions held, on the structure from r²SCAN", "program": "dft", "known_error": "In our tests of HSE06 on 19 crystals without moments, the electronic permittivity was typically 2% from the measured one, and at worst 35% too low."}, "notes": ["The indices and the reflectance, at normal incidence, hold well below the gap and above the vibrations, and the polarisability is by Clausius and Mossotti's relation. A single permittivity is a mean over directions, and the single index and the reflectance follow from the mean electronic permittivity. The principal indices are listed lowest first, and the birefringence is their spread.", "Tensors have x along a and y in the plane of a and b, and a Born tensor is that of the atom at its site's listed position, with a row for each direction of the field. An element's sites are numbered in the structure's order.", "The structure's stability wasn't tested in HSE06.", "The remaining notes are on the crystal's structure and ground state.", "The gap of a halide in r²SCAN is typically 25 to 35% too narrow, by our tests."], "values": {"electronic_permittivity": 3.07, "refractive_index": 1.75, "principal_refractive_indices": [1.749, 1.754, 1.756], "birefringence": 0.007, "reflectance_below_the_gap": 0.075, "electronic_polarisability_Å3_per_formula_unit": 11.0, "electronic_permittivity_tensor": [[3.06, 0, 0], [0, 3.09, 0], [0, 0, 3.07]], "born_charges_e": [{"site": "Li", "mean": 1.29, "tensor": [[1.3, -0.07, -0.05], [0.04, 1.23, -0.15], [0.02, 0.17, 1.32]]}, {"site": "Ga1", "mean": 2.15, "tensor": [[1.83, 0, -0.12], [0, 2.47, 0], [-0.19, 0, 2.16]]}, {"site": "Ga2", "mean": 2.19, "tensor": [[2.06, 0, 0.13], [0, 2.26, 0], [0.01, 0, 2.26]]}, {"site": "Cl1", "mean": -1.11, "tensor": [[-1.27, 0, 0.74], [0, -0.94, 0], [0.58, 0, -1.11]]}, {"site": "Cl2", "mean": -1.16, "tensor": [[-0.65, 0, 0.21], [0, -0.96, 0], [0.11, 0, -1.88]]}, {"site": "Cl3", "mean": -1.17, "tensor": [[-0.89, 0.34, -0.35], [0.21, -1.44, 0.63], [-0.22, 0.56, -1.19]]}, {"site": "Cl4", "mean": -1.15, "tensor": [[-1.39, 0.57, -0.03], [0.55, -1.2, -0.32], [-0.09, -0.27, -0.85]]}]}, "structure": {"cell": {"a": 15.115, "b": 9.711, "c": 6.147}, "sites": [["Li", "8d", 0.1309, 0.0109, 0.1154], ["Ga", "4c", 0.0062, 0.25, 0.5484], ["Ga", "4c", 0.358, 0.25, 0.0857], ["Cl", "4c", 0.1122, 0.25, 0.2922], ["Cl", "4c", 0.3437, 0.25, 0.448], ["Cl", "8d", 0.0324, 0.0666, 0.7649], ["Cl", "8d", 0.2205, 0.5719, 0.4524]], "relaxed_in": "r²SCAN", "starting_structure": "a measured one from the Crystallography Open Database"}, "ground_state": {"method": "r²SCAN", "program": "dft", "energy_above_hull_meV_per_atom": 0, "magnetic_order": "none"}, "run_times": {"this_property": ["HSE06 single point (40 atoms, 4 k-points): 56 s on 16 vCPUs (Intel Xeon).", "HSE06 DFPT permittivity and Born charges with their ground state (40 atoms, 4 k-points, further k-points of its own for the field's response): 2.5 min on 32 vCPUs (Intel Xeon).", "Together these used 93 vCPU-minutes."]}}